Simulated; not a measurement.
{"formula": "TaSbF10", "space_group": "P-1", "property": "lattice thermal conductivity", "of": {"temperature_K": 300}, "method": {"name": "the phonons' Boltzmann equation with three-phonon, four-phonon and isotope scattering, and wave-like tunnelling between branches, on forces from r²SCAN+rVV10", "program": "The DFT code, phono3py 4.13 and FourPhonon 1.3, with our own scripts for the force constants", "known_error": "In our tests near 300 K, some in PBEsol, crystals that were too anharmonic for this method or had imaginary modes came out at 0.3 to 4 times the measured value."}, "notes": ["The crystal is taken as perfectly ordered, and any mixing of its elements on one kind of site, as in a solid solution, would usually lower the conductivity, and greatly if their masses differ widely.", "An element's sites are numbered in the order in which the structure lists them.", "Wavevectors q are in the reciprocal axes of the conventional cell.", "The values leave out spin–orbit coupling.", "The remaining notes are on the crystal's structure and ground state.", "The gap of a halide in r²SCAN+rVV10 is typically 25 to 35% too narrow, by our tests."], "caution": "Some of these results are doubtful; see the notes after them.", "values": {"conductivity_W_per_m_K": null}, "structure": {"cell": {"a": 5.563, "b": 7.283, "c": 9.018, "alpha": 86.27, "beta": 72.08, "gamma": 79.37}, "sites": [["Ta", "2i", 0.1703, 0.3708, 0.2168], ["Sb", "2i", 0.4792, 0.2258, 0.6756], ["F", "2i", 0.0158, 0.7821, 0.8334], ["F", "2i", 0.0785, 0.3318, 0.4304], ["F", "2i", 0.2181, 0.5311, 0.0445], ["F", "2i", 0.1726, 0.4281, 0.7135], ["F", "2i", 0.2182, 0.9443, 0.3483], ["F", "2i", 0.283, 0.0619, 0.6421], ["F", "2i", 0.3485, 0.5751, 0.2842], ["F", "2i", 0.3743, 0.1916, 0.8914], ["F", "2i", 0.4326, 0.6917, 0.5305], ["F", "2i", 0.4838, 0.2207, 0.166]], "relaxed_in": "r²SCAN+rVV10", "starting_structure": "a guess, made by putting other elements into another crystal's structure, and relaxing or resizing it with learned potentials"}, "ground_state": {"method": "r²SCAN+rVV10", "program": "dft", "energy_above_hull_meV_per_atom": 2, "magnetic_order": "none"}, "notes_on_the_results": {"notes": ["The conductivity isn't settled, since at 300 K the calculated widths of its phonons are on average 9.2% of their frequencies, and we trust this perturbation theory only up to 8%. Without four-phonon scattering, whose calculated rates are unsure once they are so high, the mean width would be 4.9%. The fitted force constants give no imaginary phonon.", "Much of the heat would pass by tunnelling between modes, which this method overestimates in a crystal of weakly bound layers, chains or molecules. The solution itself came to 0.66 W/(m K), as a mean over directions. That and the figures below may be far off, and count as no values. In our tests, crystals that were too anharmonic mostly came out at 0.4 to 0.9 times their measured conductivities, but CuI at 4 times. The force constants were fitted to the forces in 142 randomly displaced supercells, with Born charges found by perturbation theory with r²SCAN.", "By direction, the solution came to 0.97 W/(m K) along a, 0.52 along b and 0.54 along c, and its principal values are 0.45, 0.55 and 0.98. The lowest lies 36° from the normal to a and b. The lowest isn't settled, since much of it is tunnelling between modes, which this method overestimates across weakly bound layers or chains. The middle principal value, 0.55, may be too high, since 61% of it is tunnelling between modes, which this method overestimates across weakly bound chains or molecules.", "The heat capacity is 2.34 MJ/(m³ K). In displacements as large as classical thermal motion's, the cubic forces are 17% of the harmonic ones. The strongest bonds set that figure, which says little of a loosely held atom. Over all the modes, most of which carry little heat, the phonons' widths are on average 9.2% of their frequencies, and would be 4.9% without four-phonon scattering. Four-phonon collisions make 33% of the scattering of those that carry the heat.", "Half of the heat is carried by phonons below 33 cm⁻¹, and nine tenths below 252, in a spectrum that reaches 769 and whose widest gap runs from 319 to 477. Half is carried by free paths of over 3.2 nm, in modes that hold 1.4% of the heat capacity. Half is carried by phonons that are faster than 1.4 km/s, and half by those that live longer than 2.1 ps. These medians follow whichever modes still carry the heat, so more scattering can raise them.", "By frequency, in steps of 100 cm⁻¹ from zero, the shares of the heat are 77, 7, 9, 0, 1 and 2%, with 4% above 600. By branch, counted from the lowest at each wavevector, the first 6 carry 16, 26, 21, 3, 4 and 2%, and the other 66 together 28%.", "These are the 8 modes with the largest shares of the heat on this mesh of 245 wavevectors, each with its number of equivalent wavevectors, its frequency, speed and lifetime, and their joint share: branch 3 at q = (1/7, 0, 0), ×2, 28 cm⁻¹, 2.9 km/s, 5.2 ps, 2.8%; branch 3 at q = (0, 1/7, 0), ×2, 18 cm⁻¹, 2.5 km/s, 8.5 ps, 2.5%; branch 3 at q = (1/7, 1/7, 0), ×2, 28 cm⁻¹, 2.7 km/s, 4.0 ps, 1.7%; branch 2 at q = (1/7, 0, 0), ×2, 15 cm⁻¹, 1.7 km/s, 8.2 ps, 1.6%; branch 2 at q = (0, 1/7, 0), ×2, 9 cm⁻¹, 1.4 km/s, 16 ps, 1.4%; branch 3 at q = (0, 0, 1/5), ×2, 17 cm⁻¹, 2.1 km/s, 5.6 ps, 1.4%; branch 2 at q = (1/7, 1/7, 0), ×2, 17 cm⁻¹, 1.7 km/s, 8.2 ps, 1.3%; branch 2 at q = (1/7, 1/7, 1/5), ×2, 19 cm⁻¹, 1.7 km/s, 7.7 ps, 1.3%. The modes nearest Γ also stand for the longer waves that the mesh misses, so their shares, and those of the lowest frequencies, depend on the mesh. The four-phonon rates are sampled at random, so the lifetime and share of a mode that is scattered mostly that way can be far off.", "It would be 38% higher without four-phonon scattering, the same with one isotope of each element, and 1% lower by relaxation times, which treat every collision as resisting the flow. Tunnelling between modes gives 51% of it, or 0.34 W/(m K), which is left out of the shares of the heat above. Our own correction for the longest sound waves, which phono3py's mesh samples poorly, gives 6% of the conductivity. In grains of 100 nm, whose walls scatter every phonon, it is 0.64 W/(m K), or 97% as much. That includes 0.34 W/(m K) of tunnelling, which was calculated again with the walls' scattering added to the modes' widths. Of the heat in those grains, tunnelling aside, half is carried below 35 cm⁻¹ and nine tenths below 260, and the lowest three branches carry 62%. Tunnelling isn't calculated again for the mean values without four-phonon scattering and with one isotope of each element, but is held at 0.34 W/(m K).", "By the fitted force constants, the lowest optical mode at Γ is 38 cm⁻¹, with 73% of its kinetic energy on F (17% on F8 and 13% on F7), 14% on Ta and 13% on Sb; and the lowest mode of the waves that double the cell, at q = (0, 1/2, 1/2), is 15 cm⁻¹, with 56% of its kinetic energy on F (13% on F7 and 10% on F4), 23% on Ta and 21% on Sb. Under 40 cm⁻¹ the fit can be off by tens of cm⁻¹, and can hide a weak instability. A mode can be low because its atoms are heavy, so these shares needn't show which atom is held most loosely.", "At 300 K its phonons are strongly damped. Heat then also shifts their frequencies, which is left out, and can change the value by a third or more.", "A separate calculation of its harmonic spectrum, by frozen waves, found no imaginary mode at its own wavevectors.", "The remaining notes are on the crystal's structure and ground state.", "The crystal's relaxation moved far from the starting structure."]}, "run_times": {"this_property": ["Drawing of randomly displaced supercells: 6 s on 4 vCPUs (AMD EPYC).", "r²SCAN+rVV10 single point, 144 runs: from 5 s (96 atoms, 2 k-points) to 36 s (120 atoms, 6 k-points) on 16 vCPUs (AMD EPYC), summing to 35 min.", "r²SCAN+rVV10 single point, 2 runs (72 atoms, 2 k-points): 19 s each on 4 vCPUs (AMD EPYC).", "r²SCAN DFPT permittivity and Born charges with their ground state (24 atoms, 32 k-points, further k-points of its own for the field's response): 20 s on 16 vCPUs (AMD EPYC).", "phono3py and FourPhonon, phonon Boltzmann transport with three-phonon scattering and randomly sampled four-phonon processes, after a fit of force constants to given forces (24 atoms, 245 three-phonon q-points): 28 min on 16 vCPUs (AMD EPYC).", "Together these used 17 vCPU-hours."]}}